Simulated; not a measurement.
{"formula": "NaCaMgCrSi4O12", "space_group": "C2", "property": "Bader charges", "method": {"name": "r²SCAN+U (U = 1 eV on Cr), with Bader's analysis of the density", "program": "our DFT code", "known_error": "In our tests on over 100 crystals, our DFT code's and VASP's mean charges of an element differed by 0.01 e in the median, and by about 0.3 e at most, in perchlorates, where our DFT code's match a calculation with all the electrons."}, "notes": ["Sites are numbered by element in the order of the structure's list, and are given only where an element's atoms differ by 0.05 e or more.", "A Bader charge is not an oxidation state: in a salt it's usually smaller, and in an alloy it also counts how the atoms share the space.", "Our own script averages the atoms' charges, and gives any maximum of the density on a bond between two like atoms of a non-metal or metalloid to those atoms.", "The remaining notes are on the crystal's structure and ground state.", "In our tests on oxides, the gap in r²SCAN with a U missed measured ones by 0.5 eV on average, and was about as often too wide as too narrow.", "r²SCAN+U can choose the wrong magnetic order, or give one to a crystal that really has none."], "caution": "The crystal's structure or ground state is in some doubt; see the notes after the results.", "values": {"mean_charges_e": {"Na": 0.89, "Ca": 1.63, "Mg": 1.77, "Cr": 1.95, "Si": 3.32, "O": -1.63}, "charges_of_unlike_sites_e": {"O1": -1.58, "O2": -1.59, "O3": -1.65, "O4": -1.56, "O5": -1.7, "O6": -1.69}, "mean_basin_volumes_Å3": {"Na": 7.9, "Ca": 11.4, "Mg": 4.5, "Cr": 7.8, "Si": 2.8, "O": 14.3}}, "structure": {"cell": {"a": 9.661, "b": 8.807, "c": 5.269, "beta": 106.7}, "sites": [["Na", "2a", 0, 0.0006, 0], ["Ca", "2b", 0, 0.6016, 0.5], ["Mg", "2a", 0, 0.3891, 0], ["Cr", "2b", 0, 0.2054, 0.5], ["Si", "4c", 0.2093, 0.8916, 0.5144], ["Si", "4c", 0.2117, 0.7065, 0.022], ["O", "4c", 0.1142, 0.2158, 0.8787], ["O", "4c", 0.1155, 0.3814, 0.4013], ["O", "4c", 0.1383, 0.5462, 0.9343], ["O", "4c", 0.1395, 0.0556, 0.4402], ["O", "4c", 0.1446, 0.7822, 0.2498], ["O", "4c", 0.1513, 0.8115, 0.7475]], "relaxed_in": "r²SCAN+U (U = 1 eV on Cr)", "starting_structure": "a calculated one from the Materials Project"}, "ground_state": {"method": "r²SCAN+U", "program": "our DFT code", "energy_above_hull_meV_per_atom": 0, "magnetic_order": "ferromagnetic", "kind_of_order_is_decided_in_this_method": false}, "notes_on_the_results": {"notes": ["The remaining notes are on the crystal's structure and ground state.", "The magnetic order is undecided, since the lowest states are too close to rank with confidence.", "The gap depends on the order: in r²SCAN+U and on the same k-points, another state, with opposed spins and no net moment, has a gap that is 0.06 eV wider."]}, "run_times": {"this_property": ["Our DFT code, r²SCAN+U single point with Bader charges (20 atoms, 196 k-points, spin-polarised): 64 s on 16 vCPUs (Intel Xeon)."]}}